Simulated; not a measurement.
{"formula": "RhSn2", "space_group": "I4/mcm", "property": "relaxed structure and ground state", "method": {"name": "optB88-vdW", "program": "VASP 6.6.1", "in_general": "The crystal is relaxed with density functional theory in VASP, a plane-wave PAW code, using optB88-vdW, a nonlocal van der Waals functional, with spin. DFT starts from a learned potential's guess (PET-MAD or PET-OMat) where that lies near the starting structure, and from the starting structure too where the guess goes far. A few collinear magnetic orders are tried wherever a moment survives, and the relaxation keeps the starting symmetry unless such an order lowers it. All this is at 0 K, for perfectly ordered crystals, without zero-point energy, spin–orbit coupling or a Hubbard U. VASP gives the energies, forces and stresses, and our own optimiser moves the atoms and the cell, with the stress corrected for the finite cutoff."}, "structure": {"cell": {"a": 6.494, "c": 5.784}, "sites": [["Rh", "4a", 0, 0, 0.25], ["Sn", "8h", 0.1623, 0.6623, 0]], "relaxed_in": "optB88-vdW", "starting_structure": "a measured one from the Crystallography Open Database", "before_relaxation": {"space_group": "I4/mcm", "cell": {"a": 6.41, "c": 5.656}, "sites": [["Rh", "4a", 0, 0, 0.25], ["Sn", "8h", 0.1605, 0.6605, 0]]}}, "values": {"volume_Å3_per_atom": 20.33, "density_g_per_cm3": 9.27, "formation_energy_eV_per_atom": -0.351, "band_gap_eV": 0.0, "magnetic_order": "none"}, "measured": ["Measured at an unlisted temperature: a = 6.410 Å and c = 5.656 Å (Havinga et al., Journal of the Less-Common Metals 27, 169, 1972; COD 1523795). The relaxed volume is 5.0% larger. In the measured cell, the relaxed fractional coordinates put every atom within 0.02 Å of its measured place."], "notes_on_the_results": {"notes": ["Relaxed RhSn₂: space group I4/mcm, 6 atoms in the primitive cell, 20.33 Å³ per atom, 9.27 g/cm³", "Neighbours: Rh has 8 Sn at 2.83 Å and 2 Rh at 2.89 Å. Sn has 4 Rh at 2.83 Å and 11 Sn at 2.98 to 3.58 Å.", "Formation energy: −0.351 eV per atom, from fcc Rh (space group Fm-3m) and grey Sn (space group Fd-3m).", "Magnetism: no moments. No lower state came from starting with parallel spins.", "Band gap (optB88-vdW): none, so it is a metal. The density of states at the Fermi level, averaged over about 0.1 eV, is 0.45 per eV per atom."]}, "run_times": {"this_calculation": ["VASP, optB88-vdW single point, 4 runs (6 atoms): from 20 s (192 k-points, light settings) to 73 s (192 k-points, spin-polarised, light settings) on 16 vCPUs, summing to 3.0 min.", "The learned potential PET-OMat, finite-difference Hessian to precondition DFT's relaxation, 2 runs (6 atoms): 8 s each on 4 vCPUs (Intel Xeon).", "VASP, optB88-vdW relaxation, 2 runs (6 atoms, 3 steps): 2.5 min (360 k-points) and 3.2 min (192 k-points) on 16 vCPUs (Intel Xeon).", "VASP, optB88-vdW single point with band energies (6 atoms, 360 k-points, bands at 94 k-points): 2.0 min on 16 vCPUs (Intel Xeon).", "Together these used 2.8 vCPU-hours."]}}